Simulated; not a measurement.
{"step": "Mo(CH3C(CH2)(CH3)N)((CH3)3CN)(N(CH3)2)2* → Mo((CH3)3CN)(N(CH3)2)2* + CH3C(CH2)(CH3)N*", "face": "Mo(321)", "about": "Part of a network of reactions for the thermal atomic layer deposition of Mo on itself. The slab was cut from the crystal at rev-vdW-DF2's lattice (a = 3.149 Å), and is 8.2 Å thick, with its lowest 45% of atoms held. It has narrow (110) terraces, between close-packed steps. In rev-vdW-DF2's tests of this slab with Cl, CO and an adatom, a finer k-mesh than the energies' moved an energy of adsorption by up to 0.02 eV (0.9%), a wider cell (where the site was the same) by 0.010 eV (0.5%), and more held layers by 0.007 eV (0.4%), where the percentages are of those energies' mean size.", "method": "Plane-wave PAW DFT in our DFT code. rev-vdW-DF2 made the structures and vibrations, from starts that learned potentials proposed, and r²SCAN+rVV10, optB88-vdW and RPBE are single points on those structures. optB88-vdW is close kin to rev-vdW-DF2, so their agreement shows little, and RPBE has no dispersion, so it binds large fragments too weakly. A star marks what is adsorbed. Each fragment is alone in its cell on a clean face, where a film that grows is crowded and rough. Energies are electronic, with no zero-point energy unless they say so. The slab is Mo99, with its lowest 45 atoms held, in a cell of 1.67 nm² by 27.5 Å, with a dipole correction. Its k-mesh is 2×2 shifted for structures and 2×2 shifted for energies, which are extrapolated from a Gaussian smearing of 0.2 eV. Each energy had a search for lower electronic states. rev-vdW-DF2's also tested for a magnet, and the other methods have spin only where it found one. Wavenumbers are with the slab held still, so by the reduced mass the stretch of a bond to one of its atoms is too low, by up to about half where that atom is much the lighter. Reactants and products are each at their lowest found, and apart, from runs that aren't among those timed here. Atoms count as bonded within 1.22 times the sum of their covalent radii plus 0.1 Å, and hollows of different stacking aren't told apart.", "search": "The learned potential PET-MAD began 18 scans and 40 guesses with the bonds half made, and refined the lowest, which it also tried at 24 other places. Another learned potential climbed from 32 copies of the lowest tops. DFT tried 3 of the lowest paths, and a lower one may exist. Moves between sites and conformers are taken to be faster than the step. One calculator jumped between all these structures, which is the likely cause of any warning on its trajectory's energy.", "known_errors": ["Against 15 barriers of small molecules on Ru, Rh, Ir and NiAl, derived from measurements (three are those of functionals that match molecular beams, one of them RPBE), the mean absolute error was 0.41 eV (46% of the mean size) in rev-vdW-DF2, 0.50 (55%) in r²SCAN+rVV10, 0.35 (39%) in optB88-vdW and 0.16 (18%) in RPBE. On average rev-vdW-DF2 put the 7 from the gas 0.56 eV (77%) too low, the 5 splittings on the surface 0.29 eV (31%) too low and the 3 recombinations 0.28 eV (22%) too high. In rev-vdW-DF2, 29 differences between them of over 0.2 eV (0.87 on average) were 58% off, and 86% had the right sign. So rev-vdW-DF2 missed our pass mark (0.2 eV and 25%, with differences under 50% off and 85% right in sign). RPBE met it. Trends between faces are barely tested. No measured case had a halogen, a precursor or a large ligand, or was on Mo or a silicide.", "In all 26 whole reactions that were checked against tabulated enthalpies (of metal halides, carbonyls and RuO₄), all four methods put the way from the gaseous precursor to the film too far uphill, by a mean 1.6 to 1.9 eV a molecule (47% to 57% of the mean size). Their spread doesn't show this error, and how it's shared among the steps is unknown.", "A random 162 steps were searched again on PET-MAD alone, about three times as hard and from another seed. In rev-vdW-DF2 its top was over 0.1 eV lower (about 14% of a typical barrier) in 24, and that much higher in 11. Only 10 of the lower ones were converged saddles that lead to the products, and those were at most 0.5 eV lower.", "As a test of the program alone, VASP made r²SCAN+rVV10 single points on the same structures for 1099 steps of smaller fragments without spin. Its barriers differed from our DFT code's by a mean 0.004 eV (0.6% of their mean size), and by at most 0.03."], "outcome": "The top is a saddle that was converged on DFT's forces, with a negative curvature along its mode. DFT relaxations from its two sides gave the structures before and after it. Those could stop at 0.05 eV/Å, so either may be a shelf and no true minimum.", "top_above_the_reactants_eV": {"rev-vdW-DF2": 0.88, "r²SCAN+rVV10": 0.96, "optB88-vdW": 0.92, "RPBE": 0.83, "range": "0.13 eV, 14% of their mean size (0.08 eV without RPBE)"}, "reaction_energy_eV": {"rev-vdW-DF2": -1.59, "r²SCAN+rVV10": -1.63, "optB88-vdW": -1.55, "RPBE": -1.7, "range": "0.15 eV, 9% of their mean size (0.08 eV without RPBE)", "signs": "agree"}, "rates": {"about": "By transition-state theory, at kT/h over the highest in free energy of the top and the two sides, with no tunnelling, diffusion or count of equivalent paths. Where two fragments meet, a constant is per site, and is to be multiplied by both coverages. The adsorbate's atoms vibrate harmonically on a rigid slab, with imaginary modes and those under 50 cm⁻¹ raised to that, which understates the entropy of what is loosely bound.", "°C": [200, 300, 400], "forward": {"rev-vdW-DF2_zero_point_change_to_the_top_eV": -0.05, "rev-vdW-DF2_prefactor_over_the_top_at_300_°C_per_s": "5.6e+12", "log10_rate_constant_per_s": {"rev-vdW-DF2": [3.9, 5.5, 6.6], "r²SCAN+rVV10": [3.1, 4.8, 6.0], "optB88-vdW": [3.5, 5.1, 6.3], "RPBE": [4.4, 5.9, 6.9], "range": [1.3, 1.1, 0.9], "range_without_RPBE": [0.8, 0.7, 0.6]}}, "backward": {"rev-vdW-DF2_zero_point_change_to_the_top_eV": 0.01, "rev-vdW-DF2_prefactor_over_the_top_at_300_°C_per_s": "2.2e+11", "log10_rate_constant_per_s": {"rev-vdW-DF2": [-15.0, -10.5, -7.3], "r²SCAN+rVV10": [-16.2, -11.4, -8.1], "optB88-vdW": [-15.0, -10.4, -7.2], "RPBE": [-15.6, -10.9, -7.7], "range": [1.2, 1.0, 0.9], "range_without_RPBE": [1.2, 1.0, 0.9]}}}, "in_rev-vdW-DF2": {"apart": {"Mo(CH3C(CH2)(CH3)N)((CH3)3CN)(N(CH3)2)2*": "Mo to 5 Mo; C to 2 Mo; N to 1 Mo (×4); H to 1 Mo", "Mo((CH3)3CN)(N(CH3)2)2*": "Mo to 6 Mo; N to 2 Mo; N to 1 Mo (×2)", "CH3C(CH2)(CH3)N*": "C to 2 Mo; H to 1 Mo; N to 3 Mo"}, "along_the_path": {"before": {"eV_against_the_top_on_the_structures_mesh": -0.19, "parting_Mo1–N14_Å": 2.22, "bonded": "Mo to 5 Mo; C to 3 Mo; C to 1 Mo (×2); N to 2 Mo; H to 1 Mo (×3); N to 1 Mo (×3)"}, "top": {"eV_against_the_top_on_the_structures_mesh": 0.0, "parting_Mo1–N14_Å": 2.88, "bonded": "Mo to 4 Mo; C to 3 Mo; H to 1 Mo (×3); C to 1 Mo (×2); N to 2 Mo; N to 1 Mo (×3)"}, "after": {"eV_against_the_top_on_the_structures_mesh": -0.49, "parting_Mo1–N14_Å": 3.98, "bonded": "Mo to 4 Mo; C to 2 Mo; H to 1 Mo (×2); N to 3 Mo; N to 1 Mo (×3); C to 1 Mo"}}, "at_the_top": {"bonds_to_the_slab_Å": {"Mo1–Mo(s)": [2.63, 2.68, 2.8, 3.12], "C2–Mo(s)": [2.26, 2.49, 2.58], "H4–Mo(s)": [2.17], "C5–Mo(s)": [2.65], "N14–Mo(s)": [1.95, 2.09], "H18–Mo(s)": [2.16], "N28–Mo(s)": [2.01], "N33–Mo(s)": [2.29], "C38–Mo(s)": [2.51], "H41–Mo(s)": [2.16], "N42–Mo(s)": [2.21]}, "own_bonds_Å": {"C2–C5": 1.58, "C5–C6": 1.53, "C5–C10": 1.53, "C5–N14": 1.5, "C15–C19": 1.54, "C19–C20": 1.53, "C19–C24": 1.54, "Mo1–N28": 1.97, "C19–N28": 1.49, "Mo1–N33": 2.13, "C29–N33": 1.48, "N33–C34": 1.47, "Mo1–N42": 2.3, "C38–N42": 1.45, "N42–C43": 1.47}, "bader_charge_e": -2.2, "bader_charges_e": {"Mo1": 1.07, "C2": -0.46, "C5": 0.34, "C6": 0.02, "C10": 0.03, "N14": -1.14, "C15": -0.03, "C19": 0.35, "C20": -0.01, "C24": 0.01, "N28": -1.09, "C29": 0.3, "N33": -1.1, "C34": 0.28, "C38": 0.24, "N42": -1.08, "C43": 0.32}, "work_function_eV": {"clean": 4.46, "with_it": 3.33}, "d_band_centre_of_the_bonded_atoms_when_clean_eV": -0.18, "largest_move_of_a_slab_atom_Å": 0.33, "wavenumbers_cm-1": "63i 63 78 88 95 106 113 128 140 145 147 154 166 173 179 198 208 219 222 237 250 260 264 270 274 280 288 296 301 313 340 347 374 381 388 391 410 416 422 470 486 496 510 522 532 554 558 593 656 726 766 794 868 885 890 893 899 904 909 914 964 966 994 999 1002 1009 1037 1051 1052 1086 1087 1104 1113 1127 1129 1136 1165 1169 1174 1178 1184 1289 1297 1310 1311 1331 1347 1350 1356 1380 1383 1390 1392 1396 1401 1404 1411 1413 1415 1420 1423 1437 1439 1443 1445 1453 1460 1468 1480 2573 2597 2607 2655 2722 2735 2832 2857 2863 2887 2891 2892 2904 2927 2949 2952 2954 2955 2962 2962 2971 3008 3008 3018 3022 3037 3078 3083 3104", "structure_Å": "Mo1 0.00 0.00 1.25; C2 4.57 -1.92 1.51; H3 5.27 -1.21 2.04; H4 5.20 -2.86 1.41; C5 3.33 -2.28 2.43; C6 3.32 -3.79 2.71; H7 2.41 -4.08 3.26; H8 4.21 -4.08 3.29; H9 3.34 -4.37 1.77; C10 3.45 -1.51 3.74; H11 3.43 -0.42 3.56; H12 4.41 -1.76 4.21; H13 2.66 -1.77 4.46; N14 2.13 -1.90 1.61; C15 -3.35 2.21 2.72; H16 -3.84 2.38 3.69; H17 -2.60 3.00 2.57; H18 -4.21 2.31 1.99; C19 -2.76 0.79 2.65; C20 -3.96 -0.17 2.54; H21 -4.49 -0.02 1.57; H22 -3.69 -1.22 2.61; H23 -4.70 0.05 3.33; C24 -2.03 0.52 3.98; H25 -1.56 -0.47 3.96; H26 -1.26 1.27 4.17; H27 -2.74 0.54 4.82; N28 -1.83 0.66 1.49; C29 0.38 2.76 2.57; H30 -0.66 2.92 2.25; H31 0.37 2.38 3.61; H32 0.91 3.73 2.56; N33 1.05 1.81 1.66; C34 2.44 1.73 2.15; H35 2.94 2.71 2.02; H36 3.01 0.99 1.58; H37 2.45 1.48 3.23; C38 -1.81 -2.74 2.16; H39 -1.68 -3.86 2.20; H40 -2.40 -2.53 3.07; H41 -2.45 -2.42 1.29; N42 -0.53 -2.06 2.14; C43 0.09 -2.29 3.45; H44 0.92 -1.60 3.62; H45 -0.66 -2.15 4.26; H46 0.46 -3.33 3.54; Mo(s) 0.40 -0.51 -1.35; Mo(s) -1.66 1.12 -0.45; Mo(s) 0.78 2.45 -0.52; Mo(s) 0.63 -2.56 0.32; Mo(s) 5.00 -2.90 -0.74; Mo(s) 3.03 -1.26 0.00; Mo(s) 5.37 0.03 0.02; Mo(s) -3.61 2.91 0.00; Mo(s) -1.76 -4.01 -0.01"}}, "notes": ["Whatever has over nine atoms other than H is in a wider cell than the rest. Each energy is taken against its own cell's clean slab."], "run_times": ["a search for a fragment's poses with the learned potential PET-MAD (145 atoms): 1,942 s on 16 vCPUs (AMD EPYC).", "a search for a step's saddles with the learned potential PET-MAD (145 atoms): 2,016 s on 16 vCPUs (AMD EPYC).", "rev-vdW-DF2 search for a saddle and its ends in our DFT code, with the learned potential PET-MAD choosing the steps (145 atoms): 3,421 s on 16 vCPUs (AMD EPYC).", "rev-vdW-DF2 relaxation of a slab in our DFT code (99 atoms): 82 s on 16 vCPUs (AMD EPYC).", "rev-vdW-DF2 single point on a slab in our DFT code, with a search for lower electronic states, 3 runs (99 to 145 atoms): 55 to 921 s each on 16 vCPUs (AMD EPYC, Intel Xeon).", "r²SCAN+rVV10 single point on a slab in our DFT code, with a search for lower electronic states, 2 runs (99 to 145 atoms): 239 to 371 s each on 16 vCPUs (AMD EPYC).", "optB88-vdW single point on a slab in our DFT code, with a search for lower electronic states, 2 runs (99 to 145 atoms): 88 to 105 s each on 16 vCPUs (AMD EPYC).", "RPBE single point on a slab in our DFT code, with a search for lower electronic states, 2 runs (99 to 145 atoms): 40 to 73 s each on 16 vCPUs (AMD EPYC).", "searches for saddles and their ends with a learned potential, and not DFT (145 atoms): 32 s on one shared H100.", "rev-vdW-DF2 force constants of an adsorbate by finite differences in our DFT code, 8 runs (145 atoms): 1,451 to 4,675 s each on 16 vCPUs (AMD EPYC, Intel Xeon)."]}